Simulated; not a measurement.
{"formula": "Y2IrSn", "space_group": "P4/mmm", "property": "Mössbauer parameters", "of": {"nucleus": "119Sn"}, "method": {"name": "r²SCAN", "program": "dft", "known_error": "In our tests its isomer shifts missed 27 measured ones by 0.12 mm/s on average, and its splittings were typically a quarter off, and too large for tin(II)."}, "notes": ["The parameters are for atoms at rest. Velocities are for the γ ray of 23.87 keV. The splitting has the sign of eQVzz, for the excited level's tabulated quadrupole moment Q of −132 mb (Stone, IAEA, INDC(NDS)-0833, 2021).", "The isomer shift is against CaSnO₃ or SnO₂, from the density at the nucleus by a straight line that is fitted to the measured shifts of 27 sites. How well it ranks similar crystals hasn't been tested.", "Spin–orbit coupling is left out, which can move the gradients at and beside Ir and Sn. In our tests it moved some heavy elements' by next to nothing, and Bi's in Bi₂Se₃ by over half."], "structure": {"cell": {"a": 3.409, "c": 8.046}, "sites": [["Y", "2g", 0, 0, 0.2128], ["Ir", "1c", 0.5, 0.5, 0], ["Sn", "1d", 0.5, 0.5, 0.5]], "relaxed_in": "r²SCAN", "starting_structure": "a calculated one from the Alexandria database"}, "values": {"sites": {"Sn": {"isomer_shift_mm_per_s": 2.1, "quadrupole_splitting_mm_per_s": 1.41, "Vzz_1e21_V_per_m2": -17.0, "asymmetry": 0, "Vzz_axis": "along c"}}}, "ground_state": {"method": "r²SCAN", "program": "dft", "energy_above_hull_meV_per_atom": 93, "magnetic_order": "none"}, "notes_on_the_results": {"notes": ["By Löwdin's projections, Sn's valence shell holds 1.44 s and 2.98 p electrons, of which the p orbital along the axis of Vzz holds 1.15 electrons, and the two across it 0.92 each on average. These counts move charge from anions to cations, so they compare only between sites with like neighbours, and to about 0.03 electron. In our tests such counts followed large changes of a gradient, but not always those of about 10%. In a few test crystals an s electron was worth about +3.6 mm/s of shift, and a p electron −0.4.", "The remaining notes are on the crystal's structure and ground state.", "Another structure of this formula, one from Alexandria in space group P2_1/m, lies 85 meV per atom below the crystal."]}, "run_times": {"this_property": ["r²SCAN single point with electric field gradients (4 atoms, 10,580 k-points): 32 s on 16 vCPUs (Intel Xeon).", "r²SCAN single point with electric field gradients (4 atoms, 4,046 k-points): 32 s on 4 vCPUs (Intel Xeon).", "r²SCAN single point (4 atoms, 2,250 k-points): 48 s on 4 vCPUs (Intel Xeon).", "Together these used 14 vCPU-minutes."]}}